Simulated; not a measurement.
{"title": "A matched pair for the selective deposition of Ru: Ru(chd)(CO)₃, with EtOH as the inhibitor, on TiN(100) and on Si₃N₄", "precursor": "Ru(chd)(CO)₃ [tricarbonyl(1,3-cyclohexadiene)ruthenium]", "inhibitor": "EtOH [ethanol]", "co-reactant": "H₂ [hydrogen]", "series": ["Selective deposition: each precursor, after EtOH [ethanol], on two surfaces. The first is bare TiN(100), and the second is amorphous Si₃N₄ with 4.3 NH₂ and 4.3 NH per nm²", "Selective deposition: Ru(chd)(CO)₃ [tricarbonyl(1,3-cyclohexadiene)ruthenium], after each inhibitor, on two surfaces. The first is bare TiN(100), and the second is amorphous Si₃N₄ with 4.3 NH₂ and 4.3 NH per nm²"], "method": "Plane-wave PAW DFT, on periodic slabs. Learned potentials quenched any glass and proposed the poses and paths, and r²SCAN+rVV10 refined the lowest, so it gives the structures, bond lengths and charges. The other functionals' energies are single points on those structures, with hybrids only where the slab has a gap. A lower pose or path may exist, and only a few sorts of first reaction were searched. On a layer those were up to three sorts at what is left of the surface, and one attack on the inhibitor.", "known_errors": "Such calculations failed our test of whether they predict a measured selectivity. A kinetic rule, which we fixed beforehand, turned their energies into a call of growth on one surface, on the other, or with no selectivity. It was right for 22 of 50 published cases (44%), where always saying “no selectivity” is right for 25. Of the 25 selective cases it got 6 and had 3 backwards, and it called 9 of the other 25 selective. Where all the functionals agreed it was right for 19 of 38. On 24 further cases it got 11, as does that same guess. This tests the slabs, the energies and that rule together, and says nothing of any one energy's accuracy. The simpler comparisons of rates that are given here weren't tested themselves, and neither they nor the methods' agreement should be read as a forecast of whether or where a film grows. Each surface is one small, ideal patch, which is taken to stay as it is. A rate is that of the most reactive site that was found, however scarce, so a face with few such sites can seem as reactive as one with many. Steps, grain boundaries, dirt, later reactions, the precursor's decomposition in the gas and the growth of nuclei are left out, so a ratio of first steps' rates isn't a film's selectivity. This method's transition states missed our check against measurements: r²SCAN+rVV10 put 18 of 19, mostly of small molecules on silicon and metals, lower against the gas than experiments do, and was off by 0.38 eV on average (76% of their mean size, or 3.7 decades in a rate at 250 °C), and rev-vdW-DF2 by 0.30 eV (59%). A second check judged r²SCAN+rVV10's mean errors by pass marks that we fixed beforehand. Its measurements are mostly of small molecules, and its desorptions mostly of weakly bound ones, near 200 K. The 55 free-energy barriers to desorption from metals were 22% off, mostly too high, which passes, but is no better than guessing one value for all (rev-vdW-DF2 was 30% off, mostly too low, and misses). Without Au and Ag r²SCAN+rVV10's error is 32%, which would miss. The 31 on bare oxides and graphite were 18% off, which passes (rev-vdW-DF2 was 29% off, and misses). The 20 prefactors of desorption were 1.5 decades off, mostly too high, which only just passes, but is no better than guessing one value for all. The 16 free-energy barriers to a first reaction on metals were 26% off, mostly too low, which misses (rev-vdW-DF2 was 26% off, mostly too low, and misses). The 14 free-energy barriers to a layer's decomposition on metals were 51% off, mostly too high, which misses, and is no better than guessing one value for all (rev-vdW-DF2 was 50% off, and misses). The worst was four times too high, in a perfect layer that left its fragments no free site, and 3 more layers gave no value. The 10 chances that a precursor reacts at a collision were 4.2 decades off, too high in 8, which misses, and is no better than guessing one value for all (rev-vdW-DF2 was 4.0 decades off, too high in 8, and misses). About half of those references are our estimates from the dose that saturates a face, whereas the calculation is for its best site. The 12 chances that H₂ or CH₄ reacts at a collision with a metal were 1.6 decades off, too high in 12, which passes (rev-vdW-DF2 was 1.0 decades off, too high in 10, and passes). The 43 full layers' densities were 27% off, which misses. On metals the outcome was right for 42 of 43 molecules that react on heating, and 18 of 27 that leave whole, which misses. Another 5 of its slowest cases hadn't ended. No rate was checked for a precursor of Mo, Ru or Hf, on a native oxide, or for any precursor on a layer. The Si₃N₄ slab isn't in its lowest form. The values here count from the slab as it was prepared, unless they say otherwise.", "definitions": "Energies are electronic ones, in eV, with no zero-point term. A binding energy, a top and a reaction energy count from the surface and the molecule apart, and are negative where they lie lower. A reaction's top is its highest saddle, or what stands in for one, and its products may lie higher still. Its barrier is that top above the whole molecule's bound state, as it's given. No barrier was searched between that state and the gas or a path's start, so the desorption barrier is taken as the binding's size. A reaction's values are those of the site where its path was followed, and its product may lie lower at another. A table of the fastest reaction's rates takes each method's own fastest at each temperature. But on a layer each reaction's way in from the gas was followed too, and gives the top where it's the harder step. A layer's loss counts from the intact layer, with any co-reactant apart. It's that of one of the better-held molecules, so a weaker one may go sooner, and the last ones later. A method that has no value for it is given r²SCAN+rVV10's in the fates. Those and the uptakes are a freshly dosed layer's, before any co-reactant. A star marks what is bound to the surface, and ·H a molecule or ligand that has taken up a hydrogen.", "rates": {"about": "Rates are by transition-state theory, from each named method's energies on r²SCAN+rVV10's structures, with a value for each temperature. The spread is the range of the methods' logarithms. rev-vdW-DF2 and optB88-vdW are close kin, so their agreement shows little. Gases are ideal, with their translation, rigid rotation, symmetry number and spin. Calculated vibrations are r²SCAN+rVV10's harmonic ones, of the whole molecule and of the surface's light atoms that it engages. A small imaginary one counts as real, and any under 50 cm⁻¹ is raised to that. Estimated vibrations come from a rule of ours, which turns a gas's rigid motions into soft vibrations and is fitted to calculated ones, so their prefactors are only typical ones. On 919 calculated states, most of them outside that fit, it misses the free energy's thermal part by 12% on average (about 13-fold in a rate at 280 °C), and by far more with bulky ligands, so it's shifted to match a like calculated state where there is one. For a bulky precursor that is bonded or reacting on an insulator's layer, that shift instead comes from fits of ours to how tightly its structure is held, made on about 4,000 calculated states. With each face left out in turn, they miss those states' thermal part by 5% on average (about threefold in a rate at 250 °C). They're less sure in the most crowded states, and at a top that is no saddle. On a conductor's layer the same fits are used, and are less sure, since they were made on insulators. They're corrected there by half of their mean miss on the clean face, for that precursor or else for others. Every site is taken to cover 0.2 nm², to match the calculated one, to ignore its neighbours and to trap each molecule that strikes it while it's empty. Desorption follows from that by detailed balance. “At once” marks a constant over kT/h, about 10¹³ s⁻¹, where this theory fails and no spread is given. A reaction's rate is how fast an unreacted site is converted for good, if that were its only reaction. A product can fall back until its by-product leaves, or until a further step uses it up, which is assumed to take a second. Only the time that a site spends unreacted is counted, so a rate can exceed that step's. A layer's group that leaves as a molecule counts as lost only once it's in the gas. An H atom that splits off an arriving molecule on a metal is assumed not to return. The rate includes the wait for a molecule, so it can't exceed the collisions, and methods that all reach that limit may still differ on the barrier. Tunnelling, other conformers and a weakly bound molecule's free gliding are left out, so the spread isn't the whole error. These are single steps on an ideal face, and not rates of growth.", "celsius": [150, 250, 350], "pressures_Pa": {"precursor": 10, "inhibitor": 100, "co-reactant": 100}}, "surfaces": {"TiN(100)": {"is": "bare TiN(100)", "work_function_eV": {"r²SCAN+rVV10": 2.79}}, "Si₃N₄": {"is": "amorphous Si₃N₄ with 4.3 NH₂ and 4.3 NH per nm²", "note": "This is one patch of 1.2 nm² of one glass, whose sites differ from each other and from other patches'. Its top has tetrahedra that share an edge, which may be unusually reactive.", "slab's_band_edges_from_the_vacuum_eV": {"r²SCAN+rVV10": {"highest_filled": -4.53, "lowest_empty": -0.76}, "HSE06-D3(BJ)": {"highest_filled": -5.15, "lowest_empty": -0.75}}}}, "precursor_on_the_clean_surfaces": {"Si₃N₄": {"cell": "1.16 nm², 105 atoms before the gas, 1×1 k-points and 540 eV", "whole_molecule": {"held_by": "no bond or hydrogen bond, going by distances", "shortest_distances_Å": {"its H to the face's Si": 2.97}, "bader_charge_of_the_bound_molecule_e": -0.03, "binding_energy_eV": {"r²SCAN+rVV10": -0.8, "rev-vdW-DF2": -0.69, "optB88-vdW": -0.92, "HSE06-D3(BJ)": -0.9, "ωB97M-V": -0.86, "spread": "0.23 eV (29%)"}, "vibrations": "calculated", "desorption": {"log10_prefactor_per_second_at_250_C": 17.8, "log10_rate_constant_per_second": {"r²SCAN+rVV10": [9.5, 11.1, 12.2], "rev-vdW-DF2": [10.8, 12.2, 13.0], "optB88-vdW": [8.1, 10.0, 11.2], "HSE06-D3(BJ)": [8.3, 10.1, 11.3], "ωB97M-V": [8.7, 10.5, 11.6], "spread": [2.7, 2.2, 1.8]}}}, "fastest_reaction_by_r²SCAN+rVV10_at_250_C": {"equation": "Ru(chd)(CO)₃ → Ru(chd)(CO)₂* + CO", "sort": "loss of its CO to the gas", "lengths_at_its_top_Å": {"Ru–C, parting": 2.69, "Ru–N, forming": 2.78}, "reaction_energy_with_the_by_product_in_the_gas_eV": {"r²SCAN+rVV10": 0.45, "rev-vdW-DF2": 0.5, "optB88-vdW": 0.3, "HSE06-D3(BJ)": 0.29, "ωB97M-V": 0.18, "spread": "0.32 eV (71%)"}, "desorption_barrier_of_the_by_product_eV": {"r²SCAN+rVV10": 0.2, "rev-vdW-DF2": 0.19, "optB88-vdW": 0.23, "HSE06-D3(BJ)": 0.21, "ωB97M-V": 0.19, "spread": "0.04 eV (20%)"}, "vibrations": "calculated", "log10_prefactor_per_second_at_250_C": 13.2}, "other_reactions": [{"equation": "Ru(chd)(CO)₃ → RuC₉H₈O₃(NH₂)*, with what it took from the face in brackets"}, {"equation": "N–H* + Ru(chd)(CO)₃ → N–Ru(CO)₃(chd·H)*", "notes_on_the_results": {"doubts": ["At 250 °C its product mostly falls back.", "A path with a saddle 1.22 eV lower was passed over, for its poorer product or its other stages."]}}]}}, "inhibitor_on_the_clean_surfaces": {"TiN(100)": {"cell": "1.16 nm², 104 atoms before the gas, 3×3 k-points and 540 eV", "whole_molecule": {"held_by": "1 bond between its O and the face's Ti and 1 hydrogen bond between its H and the face's N", "shortest_distances_Å": {"its O to the face's Ti": 2.28, "its H to the face's N": 2.18}, "bader_charge_of_the_bound_molecule_e": -0.03, "binding_energy_eV": {"r²SCAN+rVV10": -0.9, "rev-vdW-DF2": -0.77, "optB88-vdW": -0.86, "spread": "0.13 eV (14%)"}, "vibrations": "calculated", "desorption": {"log10_prefactor_per_second_at_250_C": 16.7, "log10_rate_constant_per_second": {"r²SCAN+rVV10": [7.2, 9.0, 10.2], "rev-vdW-DF2": [8.7, 10.2, 11.2], "optB88-vdW": [7.6, 9.4, 10.5], "spread": [1.5, 1.2, 1.0]}}}, "fastest_reaction_by_r²SCAN+rVV10_at_250_C": {"equation": "EtOH → OEt* + H*, by O–H scission, with the H going to the face's N", "doubts": ["Some of these results are doubtful; see the notes after them."], "sort": "scission of its O–H bond at the face's N", "lengths_at_its_top_Å": {"O–H, parting": 1.27, "H–N, forming": 1.26}, "bader_charge_of_the_gas's_atoms_at_its_end_e": -0.27, "vibrations": "calculated", "log10_prefactor_per_second_at_250_C": 12.6, "notes_on_the_results": {"doubts": ["By r²SCAN+rVV10 at 250 °C its H could return within a second, so its rate holds only if that H is carried off."]}}, "other_reactions": [{"equation": "EtOH → C₂H₅O* + H*, by C–H scission, with the H going to the face's N", "notes_on_the_results": {"doubts": ["At 250 °C its product mostly falls back."]}}, {"equation": "EtOH → C₂H₅O* + H*, by C–H scission, on the face's metal atoms"}]}, "Si₃N₄": {"cell": "1.16 nm², 105 atoms before the gas, 1×1 k-points and 540 eV", "whole_molecule": {"held_by": "1 hydrogen bond between its H and the face's N and 2 hydrogen bonds between its O and the face's H", "shortest_distances_Å": {"its H to the face's N": 1.91, "its O to the face's H": 2.01}, "bader_charge_of_the_bound_molecule_e": -0.04, "binding_energy_eV": {"r²SCAN+rVV10": -0.88, "rev-vdW-DF2": -0.81, "optB88-vdW": -0.9, "HSE06-D3(BJ)": -0.88, "ωB97M-V": -0.84, "spread": "0.09 eV (10%)"}, "vibrations": "calculated", "desorption": {"log10_prefactor_per_second_at_250_C": 16.6, "log10_rate_constant_per_second": {"r²SCAN+rVV10": [7.3, 9.1, 10.3], "rev-vdW-DF2": [8.1, 9.7, 10.8], "optB88-vdW": [7.1, 8.9, 10.1], "HSE06-D3(BJ)": [7.4, 9.1, 10.3], "ωB97M-V": [7.8, 9.5, 10.6], "spread": [1.0, 0.8, 0.7]}}}, "fastest_reaction_by_r²SCAN+rVV10_at_250_C": {"equation": "EtOH → OEt* + H*, by O–H scission, opening one of the face's Si–N bonds", "doubts": ["Some of these results are doubtful; see the notes after them."], "sort": "scission of its O–H bond", "lengths_at_its_top_Å": {"O–H, parting": 1.87, "N–Si, parting": 1.9, "H–N, forming": 1.02, "O–Si, forming": 2.41}, "bader_charge_of_the_gas's_atoms_at_its_end_e": -0.49, "vibrations": "calculated", "log10_prefactor_per_second_at_250_C": 11.8, "notes_on_the_results": {"doubts": ["Its reaction energy is that of a lower form of the product, to which no way was calculated."]}}, "other_reactions": [{"equation": "NH₂* + EtOH → OEt* + NH₃", "r²SCAN+rVV10": {"reaction_energy_with_the_by_product_in_the_gas_eV": -0.73}}]}}, "inhibitor_layers": {"TiN(100)": {"form": "a layer of C₂H₅O from EtOH, held by O–Ti bonds (EtOH → C₂H₅O* + ½ H₂)", "molecules_in_the_cell": 12, "molecules_per_nm2": 6.7, "bonds_to_the_face": {"O–Ti": {"for_each_molecule": 1.0, "mean_Å": 1.82}}, "share_of_the_face_hidden_from_above": 0.98, "widest_opening_from_above_Å": 0.5, "widest_opening_with_one_missing_Å": 2.6, "energy_of_adding_the_first_eV": {"r²SCAN+rVV10": -1.43, "rev-vdW-DF2": -1.22, "optB88-vdW": -1.38, "spread": "0.21 eV (15%)"}, "loss_by_heat": {"equation": "C₂H₅O* → C₂H₅* + O*", "doubts": ["Some of these results are doubtful; see the notes after them."], "reaction_energy_eV": {"r²SCAN+rVV10": 0.72, "rev-vdW-DF2": 0.97, "optB88-vdW": 0.84, "spread": "0.25 eV (35%)"}, "vibrations": "calculated and estimated", "log10_rate_of_crossing_its_top_per_molecule_per_second": {"r²SCAN+rVV10": [-9.0, -4.7, -1.7], "rev-vdW-DF2": [-9.2, -4.8, -1.8], "optB88-vdW": [-8.1, -3.9, -1.1], "spread": [1.1, 0.9, 0.7]}, "notes_on_the_results": {"doubts": ["By r²SCAN+rVV10 at 250 °C its product mostly falls back, so its rate of crossing is an upper limit on its decomposing by this path.", "In C₂H₅O* → C₂H₅* + O* nothing was followed to the gas. Its products lie where the path ended, which may be far above their lowest places. So the molecule may decompose nearly as fast as it crosses that top."]}}, "loss_by_H₂": {"equation": "C₂H₅O* + H₂ → EtOH + H*", "note": "In r²SCAN+rVV10 its top is crossed far faster than this, and the rate is set by the escape of what leaves.", "reaction_energy_with_the_by_product_adsorbed_eV": {"r²SCAN+rVV10": 0.4, "rev-vdW-DF2": 0.48, "optB88-vdW": 0.53, "spread": "0.13 eV (32%)"}, "reaction_energy_with_the_by_product_in_the_gas_eV": {"r²SCAN+rVV10": 2.13, "rev-vdW-DF2": 2.01, "optB88-vdW": 2.23, "spread": "0.22 eV (10%)"}, "vibrations": "calculated", "log10_rate_per_molecule_per_second": {"rev-vdW-DF2": [-15.9, -11.3, -8.1], "optB88-vdW": [-18.5, -13.4, -9.9]}}}, "Si₃N₄": {"form": "a layer of C₂H₅O and H from EtOH, held by O–Si bonds, in which each molecule has opened one of the face's own bonds (EtOH → C₂H₅O* + H*)", "doubts": ["Some of these results are doubtful; see the notes after them."], "molecules_in_the_cell": 2, "molecules_per_nm2": 1.7, "height_Å": 3.8, "bonds_to_the_face": {"O–Si": {"for_each_molecule": 1.0, "mean_Å": 1.65}}, "share_of_the_face_hidden_from_above": 0.34, "widest_opening_from_above_Å": 6.7, "widest_opening_with_one_missing_Å": 8.9, "face's_protons_left_in_the_cell": {"N–H": 17}, "energy_of_adding_the_first_eV": {"r²SCAN+rVV10": -1.98, "rev-vdW-DF2": -1.71, "optB88-vdW": -1.88, "HSE06-D3(BJ)": -1.9, "ωB97M-V": -1.98, "spread": "0.27 eV (14%)"}, "notes_on_the_results": {"doubts": ["By r²SCAN+rVV10 this form wouldn't be taken up in 100 s at 100 Pa and then stay for a second, between 100 and 300 °C, so the layer may not form.", "The layer that we call full hides 34% of the face, not counting the face's own groups, and has an opening 6.7 Å wide. One more molecule can be added, and only our criterion on its energy stops the layer there."]}}}, "precursor_on_a_full_layer": {"TiN(100)": {"cell": "1.78 nm², with 256 atoms in the slab and its layer, 2×2 k-points and a cutoff of 540 eV", "not_searched": ["The clean face's reaction Ru(chd)(CO)₃ → C₉H₇O₃Ru* + H*, by C–H scission, with the H going to the face's N wasn't searched here.", "The clean face's reaction Ru(chd)(CO)₃ → RuC₉H₈O₃*, with new covalent bonds wasn't searched here.", "The products of scission of its Ru–CO bond didn't keep their bonds as DFT relaxed them."], "whole_molecule": {"held_by": "no bond or hydrogen bond, going by distances", "shortest_distances_Å": {"its H to an inhibitor's H": 2.18}, "height_of_its_Ru_above_the_undisturbed_layer's_highest_heavy_atom_Å": 3.4, "bader_charge_of_the_bound_molecule_e": -0.01, "binding_energy_eV": {"r²SCAN+rVV10": -0.48, "rev-vdW-DF2": -0.4, "optB88-vdW": -0.61, "spread": "0.21 eV (44%)"}, "vibrations": "estimated", "desorption": {"log10_rate_constant_per_second": {"r²SCAN+rVV10": ["at once", "at once", "at once"], "rev-vdW-DF2": ["at once", "at once", "at once"], "optB88-vdW": [12.2, "at once", "at once"]}}}}, "Si₃N₄": "It wasn't calculated, since this layer isn't shown to stay at any of these temperatures, by any of the methods."}, "precursor_on_a_layer_with_one_molecule_missing": {"TiN(100)": {"cell": "1.78 nm², with 248 atoms in the slab and its layer, 2×2 k-points and a cutoff of 540 eV", "not_searched": ["The clean face's reaction Ru(chd)(CO)₃ → C₉H₇O₃Ru* + H*, by C–H scission, with the H going to the face's N wasn't searched here.", "The clean face's reaction Ru(chd)(CO)₃ → RuC₉H₈O₃*, with new covalent bonds wasn't searched here.", "The products of scission of one of its C–H bonds on the face's metal atoms didn't keep their bonds as DFT relaxed them."], "whole_molecule": {"held_by": "no bond or hydrogen bond, going by distances", "shortest_distances_Å": {"its H to an inhibitor's H": 2.2}, "height_of_its_Ru_above_the_undisturbed_layer's_highest_heavy_atom_Å": 2.0, "bader_charge_of_the_bound_molecule_e": -0.01, "binding_energy_eV": {"r²SCAN+rVV10": -0.71, "rev-vdW-DF2": -0.56, "optB88-vdW": -0.86, "spread": "0.30 eV (42%)"}, "vibrations": "estimated", "desorption": {"log10_prefactor_per_second_at_250_C": 18.1, "log10_rate_constant_per_second": {"r²SCAN+rVV10": [10.9, 12.3, "at once"], "rev-vdW-DF2": [12.8, "at once", "at once"], "optB88-vdW": [9.2, 10.9, 12.0], "spread": [3.6, null, null]}}}, "fastest_reaction_by_r²SCAN+rVV10_at_250_C": {"equation": "Ru(chd)(CO)₃ → Ru(chd)(CO)₂* + CO*", "doubts": ["Some of these results are doubtful; see the notes after them."], "sort": "scission of its Ru–CO bond", "lengths_at_its_top_Å": {"Ru–C, parting": 2.77}, "reaction_energy_eV": {"r²SCAN+rVV10": 0.59, "rev-vdW-DF2": 1.06, "optB88-vdW": 0.61, "spread": "0.47 eV (80%)"}, "vibrations": "estimated", "log10_prefactor_per_second_at_250_C": 10.8, "notes_on_the_results": {"doubts": ["By r²SCAN+rVV10 at 250 °C its product mostly falls back, so its rate rests on the assumed further step, and would be higher if that is quicker, as when its parts move apart on the metal or one of them desorbs.", "Its saddle wasn't followed down to the reactants and the products."]}}}, "Si₃N₄": "It wasn't calculated, since this layer isn't shown to stay at any of these temperatures, by any of the methods."}, "comparison": {"about": "These are calculated steps on ideal slabs, and no forecast of whether or where a film grows, even where the methods agree. A rule that we built on such steps called 22 of 50 published cases of selective deposition rightly (44%), where always saying “no selectivity” gets 25. What follows comes from the same states as the rates above. The precursor's uptake is how often an empty site gains it for at least a second. Where the bound molecule stays that long, every collision is assumed to count, less any that a calculated saddle before that state turns back. Otherwise it's the collisions times the chance of its likeliest reaction that leaves its central atom there. It has a range where a product can fall back or carry that atom off, or where the whole molecule, if it ignored its neighbours, would fill most sites but leaves within a second, as the further step that uses that state up takes a second or no time. Where r²SCAN+rVV10 has a by-product leave within that second, its calculated exit is the further step, and gives no range. By our own criterion the inhibitor stays where a lone molecule takes the layer's form within 100 s at 100 Pa, and then can't return to the gas within a second. A form that loses an H to a metal, or an acidic one to a bare metallic nitride's N or a metal's adsorbed O (whose hop to the metal is assumed), stays instead unless it's over 0.2 eV uphill in free energy, with that H adsorbed or gone as H₂ at 0.1 Pa, and always where we lack the H's energy. The layer is then taken to be complete, unless heat removes one of its molecules, or takes one over the top of a scission on a metal (other than a β hydrogen's), within a second, which may only thin it, and the precursor then has no rate. Nor has it where a form that wouldn't last crosses such a top, or loses one of two fragments other than H, sooner than it returns to the gas. Otherwise, where no form stays the surface is taken to be clean, though a few molecules may still break there, and where only another form does, whose layer wasn't calculated, the precursor has no rate. A layer is full by our own cut-off on what a further molecule gains, and a missing molecule's site is as it was before the inhibitor came. Further bonds, cross-links and reactions of a molecule's leftover ligands are left out, and only a few sorts of loss were searched. A form that has given off a by-product is assumed not to return, though on a hydroxylated oxide it might, by taking a neighbouring OH's proton.", "the_inhibitor's_fate": {"TiN(100)": {"r²SCAN+rVV10": ["stays", "stays", "stays"], "rev-vdW-DF2": ["stays", "stays", "stays"], "optB88-vdW": ["stays", "stays", "stays"]}, "Si₃N₄": {"r²SCAN+rVV10": ["doesn't stay by the paths that were found", "doesn't stay by the paths that were found", "doesn't stay by the paths that were found"], "rev-vdW-DF2": ["doesn't stay by the paths that were found", "doesn't stay by the paths that were found", "doesn't stay by the paths that were found"], "optB88-vdW": ["doesn't stay by the paths that were found", "doesn't stay by the paths that were found", "doesn't stay by the paths that were found"], "HSE06-D3(BJ)": ["doesn't stay by the paths that were found", "doesn't stay by the paths that were found", "doesn't stay by the paths that were found"], "ωB97M-V": ["doesn't stay by the paths that were found", "doesn't stay by the paths that were found", "doesn't stay by the paths that were found"]}}, "log10_of_the_precursor's_uptake_on_TiN(100)_over_that_on_Si₃N₄": {"without the inhibitor": {"r²SCAN+rVV10": [14.9, "11.8 to 13.5", "9.8 to 11.9"], "rev-vdW-DF2": ["9.7 to 14.7", "7.6 to 11.5", "6.2 to 9.3"], "optB88-vdW": ["10.3 to 13.2", "8.1 to 11.3", "6.6 to 9.5"], "spread": [4.2, 3.6]}}, "at_250_C": {"the inhibitor": "By r²SCAN+rVV10, on TiN(100) the inhibitor stays, and on Si₃N₄ it doesn't stay by the paths that were found. On TiN(100) the layer's form lasts only if the H that it loses is carried off. On Si₃N₄ the inhibitor would react in about 10^3.8 s, so a longer dose or a slightly lower barrier would leave some of it. ", "without the inhibitor": "By r²SCAN+rVV10, on TiN(100) the precursor is taken up by reacting (Ru(chd)(CO)₃ → C₉H₇O₃Ru* + H*, by C–H scission, on the face's metal atoms), at about 10^2 s⁻¹, or at about 10^4 s⁻¹ if the product of another path (Ru(chd)(CO)₃ → Ru(chd)(CO)₂* + CO*), which can fall back, is used up at once. On TiN(100) part of that reaction's way has no calculated top, so the rate may be too high. On TiN(100) that holds only if the H that it loses doesn't return. On Si₃N₄ the precursor is taken up by reacting (Ru(chd)(CO)₃ → Ru(chd)(CO)₂* + CO), at about 10^-9 s⁻¹. Its calculated uptake is at least tenfold faster on TiN(100) by all 3 methods."}}, "run_times": {"about": "Measured hours of all the calculations that this pair draws on, most of which other records share. A card is a GPU.", "programs": ["dft", "dft", "PET-MAD-S 1.6.0", "dft-python", "simple-dftd3 1.7"], "r²SCAN+rVV10": {"core_hours": 2880.68, "card_hours": 1.07}, "rev-vdW-DF2": {"core_hours": 226.85}, "optB88-vdW": {"core_hours": 324.12}, "HSE06-D3(BJ)": {"core_hours": 1.65, "card_hours": 0.12}, "ωB97M-V": {"core_hours": 3.99, "card_hours": 0.2}, "searches, and other runs": {"core_hours": 1121.65, "card_hours": 0.31}}}